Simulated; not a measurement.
{"subject": "Segregation of Mo in place of Cu to the (211) twin boundary of CuAl2 (θ phase)", "series": ["Guests in place of Cu at the (211) twin boundary of CuAl2 (θ phase), in which the guest changes", "Mo in place of Cu at the grain boundaries of CuAl2 (θ phase), in which the boundary changes"], "method": "Plane-wave PAW r²SCAN, at a cutoff of 450 eV, with no spin–orbit coupling, zero-point energy or entropy. The periodic cell has 144 sites and one guest for every 0.74 nm² of the boundary, 8.4 Å from its images. Its size is fixed, and its second boundary, whose atoms are held, is 14.1 Å away. The learned potential PET-MAD proposed forms at the boundary from 43 starts. r²SCAN relaxed 7 of those forms, mostly the likeliest to be lowest. The perfect crystal, in a cell of 96 sites, was searched likewise. Throughout, the perfect crystal included, the guest replaces one Cu atom. It may prefer another sort of site, which isn't compared here. A guest beside a vacancy wasn't tried, and a large one may lie lower there. Relaxations ran to 0.015 eV/Å, looser than the program's default, on 5 k-points with a Gaussian smearing of 0.25 eV. Each energy is a single point on 27 k-points, at a smearing of 0.15 eV, with a search for lower electronic states, extrapolated to no smearing. In those the program solves a few k-points and interpolates to the rest, which isn't its default, and the search's trials take a coarser mesh. The other cells' meshes are about as dense. The other methods are such single points on r²SCAN's lowest structures, scaled to their own volume of CuAl2: PBEsol (360 eV, lengths × 1.0011) and RPBE (360 eV, lengths × 1.0199). Neighbours are an element's atoms up to 1.25 times as far as its nearest. A Bader charge is left out where the program warned that the basins are ill-defined. A segregation energy is a form's energy less that of the guest's lowest form in the perfect crystal, so a negative one means that the boundary binds it. Whether the guest would dissolve or precipitate isn't tested.", "known_errors": "In our tests on 6 cases in conducting compounds, twice the area moved the lowest segregation energy by 0.03 eV on average (3% of the mean size, and at most 0.05 eV), and the change in the work of separation by 0.02 eV on average (2% of the mean size, and at most 0.03 eV). Harder searches on other potentials found a form over 0.05 eV lower, in the bulk or at the boundary, in 1 of 20 random cases, and on the faces in 1 of 20. The wider cells were of NiAl, RuAl and TiN, the searches were in those, ZrN and TaN, and neither had a silicide or an antisite.", "lab_check": "Too few measurements could be compared to pass or fail our segregation energies in conducting compounds. Against the only one, a loosely measured free energy in NiAl, r²SCAN bound the guest too strongly, by 438% of the measured size.", "clean_boundary": {"method": "r²SCAN", "crystal": "θ phase", "disorientation_deg": 68.16, "energy_J_m2": 0.283, "excess_volume_A": -0.0, "work_of_separation_J_m2": 2.2, "roomiest_hole_radius_A": 2.11, "roomiest_hole_radius_in_the_bulk_A": 1.85, "repeat_in_coincidence_cells": 1, "found_by": "A search of 873 trials on interatomic potentials, ranked by the learned PET-MAD, varied the grains' slide, the boundary's number of atoms and its repeat, at the crystal's composition. r²SCAN relaxed the lowest candidates, and this is the lowest of those that ended soundly, or the simplest that ties with it."}, "in_the_perfect_crystal": [{"form": "in place of Cu", "r²SCAN": {"site_without_the_guest": {"neighbours": "2 Cu at a mean 2.40 Å and 8 Al at a mean 2.56 Å", "Voronoi_volume_A3": 12.1}, "guest_to_neighbours_A": {"Cu": [2.47, 2.47], "Al": [2.6, 2.6, 2.6, 2.6, 2.6, 2.6, 2.61, 2.61]}, "guest_Voronoi_volume_A3": 12.9, "largest_move_of_the_host_A": 0.07, "guest_Bader_charge_e": -2.97}}], "at_the_boundary": [{"form": "in place of Cu, 1.8 Å from the plane (the roomiest site)", "such_places_per_nm2": 2.71, "r²SCAN": {"site_without_the_guest": {"neighbours": "2 Cu at a mean 2.42 Å and 8 Al at a mean 2.58 Å", "Voronoi_volume_A3": 12.7}, "guest_off_that_site_A": 0.34, "guest_to_neighbours_A": {"Cu": [2.5, 2.63], "Al": [2.52, 2.54, 2.6, 2.62, 2.68, 2.7, 2.72, 2.75, 2.9]}, "guest_Voronoi_volume_A3": 13.5, "largest_move_of_the_host_A": 0.39, "segregation_energy_eV": -0.79}}, {"form": "in place of Cu, 0.9 Å from the plane", "such_places_per_nm2": 2.71, "r²SCAN": {"site_without_the_guest": {"neighbours": "2 Cu at a mean 2.49 Å and 8 Al at a mean 2.55 Å", "Voronoi_volume_A3": 12.4}, "guest_off_that_site_A": 0.75, "guest_to_neighbours_A": {"Al": [2.49, 2.54, 2.57, 2.61, 2.69, 2.73, 2.76, 2.91, 3.04], "Cu": [2.75, 2.79, 3.32]}, "guest_Voronoi_volume_A3": 14.5, "largest_move_of_the_host_A": 0.69, "segregation_energy_eV": -0.54}}, {"form": "in place of Cu, 0.7 Å from the plane", "such_places_per_nm2": 2.71, "r²SCAN": {"site_without_the_guest": {"neighbours": "3 Cu at a mean 2.42 Å and 8 Al at a mean 2.67 Å", "Voronoi_volume_A3": 12.7}, "guest_to_neighbours_A": {"Cu": [2.51, 2.52, 2.56], "Al": [2.62, 2.63, 2.65, 2.66, 2.68, 2.7, 2.83, 2.88, 2.93]}, "guest_Voronoi_volume_A3": 13.4, "largest_move_of_the_host_A": 0.24, "segregation_energy_eV": -0.42}}, {"form": "in place of Cu, 2.8 Å from the plane", "such_places_per_nm2": 2.71, "r²SCAN": {"site_without_the_guest": {"neighbours": "2 Cu at a mean 2.40 Å and 8 Al at a mean 2.55 Å", "Voronoi_volume_A3": 12.0}, "guest_to_neighbours_A": {"Cu": [2.47, 2.52], "Al": [2.52, 2.53, 2.6, 2.61, 2.61, 2.61, 2.61, 2.62]}, "guest_Voronoi_volume_A3": 12.7, "largest_move_of_the_host_A": 0.15, "segregation_energy_eV": -0.35}}, {"form": "in place of Cu, 3.1 Å from the plane", "such_places_per_nm2": 2.71, "r²SCAN": {"site_without_the_guest": {"neighbours": "2 Cu at a mean 2.44 Å and 8 Al at a mean 2.53 Å", "Voronoi_volume_A3": 11.9}, "guest_to_neighbours_A": {"Cu": [2.49, 2.58], "Al": [2.51, 2.54, 2.56, 2.58, 2.59, 2.6, 2.6, 2.61]}, "guest_Voronoi_volume_A3": 12.7, "largest_move_of_the_host_A": 0.14, "segregation_energy_eV": -0.29}}, {"form": "in place of Cu, 1.7 Å from the plane (the tightest site)", "such_places_per_nm2": 2.71, "r²SCAN": {"site_without_the_guest": {"neighbours": "3 Cu at a mean 2.48 Å and 7 Al at a mean 2.52 Å", "Voronoi_volume_A3": 11.9}, "guest_off_that_site_A": 0.59, "guest_to_neighbours_A": {"Al": [2.52, 2.58, 2.59, 2.6, 2.6, 2.73, 2.82, 3.02], "Cu": [2.61, 2.63, 2.72]}, "guest_Voronoi_volume_A3": 14.0, "largest_move_of_the_host_A": 0.57, "guest_Bader_charge_e": -2.08, "segregation_energy_eV": -0.09}}], "lowest_form": {"segregation_energy_eV": {"r²SCAN": -0.79, "PBEsol": -0.65, "RPBE": -0.63}, "agreement": "The methods agree on the sign. In r²SCAN, PBEsol and RPBE the boundary binds the guest. They span 0.16 eV, or 20% of the largest."}, "cohesion": {"method": "The cell is parted at the weakest cut that was found for the clean boundary (others may be as weak) by 13 Å of vacuum, with a dipole correction, and relaxed. The change in the work of separation is the guest's energy on the faces less that in its lowest form at the boundary (Rice and Wang's measure), so a positive one strengthens it and a negative one embrittles it. This is ideal brittle parting, with no plasticity, and it matters only as far as the guest gathers there. r²SCAN relaxed 3 of the potential's forms on the faces.", "lab_check": "Too few measurements could be compared to pass or fail our changes to cohesion in conducting compounds. r²SCAN had the right sign for 0 of 2 guests that mechanical tests find to strengthen NiAl's boundaries, or for 2 of 2 with the guest left where the cut finds it. No other compound was checked.", "doubts": ["Some of these results are doubtful; see the notes after them."], "with_the_guest_in_its_lowest_form_on_or_just_under_either_face": {"form": "in place of Cu, 1.9 Å beneath the outermost plane of a face that ends in Al and Cu", "r²SCAN": {"site_without_the_guest": {"neighbours": "2 Cu at a mean 2.42 Å and 8 Al at a mean 2.54 Å", "Voronoi_volume_A3": 12.0}, "guest_off_that_site_A": 0.39, "guest_to_neighbours_A": {"Cu": [2.52, 2.58], "Al": [2.52, 2.55, 2.57, 2.64, 2.66, 2.67, 2.73, 2.76, 2.9]}, "guest_Voronoi_volume_A3": 13.4, "largest_move_of_the_host_A": 0.7, "change_in_work_function_eV": 0.0, "segregation_energy_eV": -0.72}, "change_in_work_of_separation_eV_per_guest": {"r²SCAN": 0.07, "PBEsol": 0.12, "RPBE": 0.07}, "at_this_coverage": {"r²SCAN": {"J_m2": 0.02, "percent_of_the_clean_work": 0.7}}, "agreement": "The methods agree on the sign. In r²SCAN, PBEsol and RPBE it raises the work of separation of the boundary. They span 0.05 eV, or 42% of the largest."}, "with_the_guest_left_where_that_cut_finds_it": {"form": "in place of Cu, 0.7 Å beneath the outermost plane of a face that ends in Al and Cu, though open to the vacuum", "r²SCAN": {"site_without_the_guest": {"neighbours": "2 Cu at a mean 2.42 Å and 7 Al at a mean 2.56 Å"}, "guest_off_that_site_A": 0.31, "guest_to_neighbours_A": {"Al": [2.59, 2.61, 2.63, 2.64, 2.69, 2.74, 2.76], "Cu": [2.59, 2.69, 2.76]}, "largest_move_of_the_host_A": 1.35, "change_in_work_function_eV": 0.16, "segregation_energy_eV": -0.67}, "change_in_work_of_separation_eV_per_guest": {"r²SCAN": 0.12, "PBEsol": 0.2, "RPBE": 0.3}, "at_this_coverage": {"r²SCAN": {"J_m2": 0.03, "percent_of_the_clean_work": 1.2}}, "agreement": "The methods agree on the sign. In r²SCAN, PBEsol and RPBE it raises the work of this parting, which isn't the easiest. They span 0.18 eV, or 60% of the largest."}, "notes_on_the_results": {"doubts": ["A form that counts on the faces moves three or more of the host's atoms by over 0.6 Å in this narrow cell, so its energy may depend on the coverage. "]}}, "structure": {"about": "The lowest form at the boundary, relaxed in r²SCAN, in Å, from the guest outwards. The boundary is normal to z.", "cell": [[6.84, -4.802, 0.0], [1.689, 9.603, 0.0], [0.0, 0.0, 28.107]], "atoms": "Mo 0.00 0.00 0.00; Cu -1.61 1.68 -0.91; Al 0.01 -2.51 -0.13; Al 2.47 -0.29 -0.49; Al 0.76 2.48 -0.18; Al -2.49 -0.79 0.02; Cu 1.52 -1.47 1.56; Al 0.70 1.07 -2.36; Al -1.45 1.55 1.67; Al 1.42 1.03 2.09; Al -0.83 -1.05 2.40; Al -1.34 -1.01 -2.36; Al 1.38 -1.64 -2.87; Cu -1.61 1.52 -3.34; Cu -2.36 -3.27 -0.86; Al 3.01 -2.97 0.17; Al -2.36 -3.21 1.77; Al 3.92 1.91 0.18; Cu -0.09 -0.06 -4.38; Cu 2.31 3.39 1.53; Al -1.64 4.07 -0.06; Al 0.66 -3.79 2.26; Al -0.03 3.72 2.51; Al -0.15 -3.83 -2.36; Al -3.92 -0.57 2.20; Cu -2.33 0.46 3.88; Al 1.51 -1.35 4.09; Al 0.02 1.34 4.38; Al -0.68 3.78 -2.59; Cu -3.89 -1.69 -2.00; Al 3.89 0.74 -2.57; Cu -0.90 -4.74 0.33; Cu -3.13 3.09 -2.06; Al 2.27 3.19 -2.94; Cu 3.04 -2.89 2.72; Cu 3.78 1.89 2.72; Cu -0.83 -0.99 5.01; Cu -2.41 -3.27 -3.28; Al 1.48 -5.10 -0.52; Al 2.30 0.80 -4.84; Al -0.06 2.42 -5.05; Al -0.90 -2.35 -5.01; Al -3.03 4.23 2.18; Al -0.86 -3.46 4.42; Al 3.00 -4.09 -2.63; Al 2.98 0.79 4.83; Al -3.19 -1.87 4.52; Al 2.34 3.48 4.08; Al -2.44 0.30 -5.35; Al -2.34 2.93 4.55; Cu 1.42 -1.52 -5.52; Al -3.94 -1.79 -4.58; Al -3.11 3.01 -4.62; Cu -0.01 3.82 5.06; Al 1.45 -4.00 -4.88; Cu 0.75 4.75 -4.40; Al 2.16 -4.02 4.84; Cu 0.65 -2.46 6.20; Cu -1.50 5.27 3.89; Cu 2.26 3.27 -5.51; Cu 1.50 2.35 6.20; Al 0.66 0.03 6.81; Al -2.33 0.56 6.42; Al -0.09 0.00 -6.92; Al -1.59 5.13 -5.31; Al 2.99 -1.57 6.76; Al -1.69 -2.09 7.16; Al -0.86 2.71 7.17; Al -1.61 2.66 -7.25; Al 2.90 -0.51 -7.32; Cu 3.74 1.82 -6.71; Cu 2.90 -2.98 -6.73; Al -2.44 -2.12 -7.24; Cu 3.00 0.90 7.38; Al 1.40 2.13 -7.65; Al 0.56 -2.66 -7.65; Cu -2.44 0.34 -7.89; Al -0.18 -4.77 6.83; Al 0.77 4.81 -6.93; Al -1.49 5.39 6.44; Cu 2.16 -3.91 7.38; Al -0.85 0.35 9.00; Al 0.66 -2.36 8.72; Cu -3.19 -0.54 8.57; Cu -0.94 -1.14 -9.05; Al 1.51 2.43 8.73; Al 2.06 -5.31 -7.32; Cu -1.59 5.14 -7.85; Al 2.16 -6.38 6.76; Al 1.41 -0.28 -9.55; Al 2.16 -0.26 9.50; Cu -0.10 3.67 -9.04; Al -0.94 1.34 -9.68; Cu -2.35 4.27 8.57; Al -3.22 1.94 9.22; Cu -1.68 -1.97 9.72; Al 2.90 -2.93 -9.27; Cu -0.84 2.83 9.71; Al 3.75 1.88 -9.26; Al -0.01 5.15 9.02; Al -1.79 -3.46 -9.67; Cu 1.39 2.19 -10.20; Cu 0.55 -2.62 -10.20; Al -3.28 -0.81 -9.99; Al 0.56 -5.08 -9.54; Al 1.31 -5.06 9.49; Cu 0.68 1.29 10.77; Al -2.44 4.00 -9.98; Cu -0.16 -3.51 10.77; Al -0.19 -0.97 11.43; Al -3.16 -0.38 11.15; Al -2.37 6.74 9.22; Al -0.95 -1.13 -11.60; Cu 2.90 0.72 -11.36; Al 2.07 -2.77 11.49; Al -1.57 1.77 11.79; Al 2.92 2.03 11.49; Al 0.65 3.83 11.43; Al -0.11 3.67 -11.59; Al 2.10 -1.61 -11.93; Al -2.32 4.42 11.15; Al -2.43 1.57 -11.89; Cu 2.06 -4.08 -11.37; Cu 2.18 -0.34 12.05; Al 0.55 1.01 -12.33; Al -2.41 -3.03 11.79; Al 2.94 3.19 -11.92; Al -0.29 -3.79 -12.34; Cu -3.26 -0.75 -12.54; Cu 1.34 -5.14 12.05; Cu 0.56 1.03 13.22; Cu -2.42 4.05 -12.54; Al -1.59 6.37 -11.89; Cu -0.29 -3.78 13.22; Al -1.77 0.13 13.83; Cu -0.96 2.50 -13.78; Cu -1.80 -2.31 -13.78; Al 0.63 -1.42 14.00; Al 2.90 0.83 -13.90; Al -3.29 3.00 13.53; Al -4.13 -1.80 13.53; Al 1.48 3.38 14.00; Al 2.05 -3.98 -13.90; Al -0.92 4.93 13.83"}, "run_times": ["relaxations with the learned potential PET-MAD, which propose the guest's sites, 3 runs (96 to 144 atoms): 65 to 278 s each on 16 vCPUs (AMD EPYC).", "r²SCAN relaxation, 17 runs (96 to 144 atoms): 84 to 945 s each on 8 vCPUs (AMD EPYC, AMD EPYC 9755, Intel Xeon).", "r²SCAN single point, with a search for lower electronic states, in the DFT code (96 atoms): 375 s on 8 vCPUs (AMD EPYC).", "r²SCAN single point, with a search for lower electronic states, in the DFT code, 2 runs (96 to 144 atoms): 24 to 44 s each on one H200.", "PBEsol stresses of the perfect crystal, for its lattice, in the DFT code (6 atoms): 51 s on 16 vCPUs (AMD EPYC).", "PBEsol single point, with a search for lower electronic states, in the DFT code, 2 runs (96 atoms): 142 to 158 s each on 8 vCPUs (AMD EPYC).", "RPBE stresses of the perfect crystal, for its lattice, in the DFT code (6 atoms): 49 s on 16 vCPUs (AMD EPYC).", "RPBE single point, with a search for lower electronic states, in the DFT code, 2 runs (96 atoms): 138 to 188 s each on 8 vCPUs (AMD EPYC).", "r²SCAN single point, with a search for lower electronic states, in the DFT code (144 atoms): 36 s on one H100.", "r²SCAN single point, with a search for lower electronic states, in the DFT code, 6 runs (144 atoms): 462 to 707 s each on 16 vCPUs (AMD EPYC, Intel Xeon).", "PBEsol single point, with a search for lower electronic states, in the DFT code, 3 runs (144 atoms): 241 to 579 s each on 16 vCPUs (Intel Xeon).", "PBEsol single point, with a search for lower electronic states, in the DFT code (144 atoms): 15 s on one H200.", "RPBE single point, with a search for lower electronic states, in the DFT code, 3 runs (144 atoms): 375 to 547 s each on 16 vCPUs (AMD EPYC 9755, Intel Xeon, Intel Xeon 6975P-C).", "RPBE single point, with a search for lower electronic states, in the DFT code (144 atoms): 18 s on one H200.", "r²SCAN relaxation, 3 runs (144 atoms): 383 to 727 s each on 16 vCPUs (AMD EPYC, Intel Xeon).", "r²SCAN single point, with a search for lower electronic states, in the DFT code, 2 runs (144 atoms): 455 to 531 s each on 32 vCPUs (AMD EPYC, Intel Xeon).", "PBEsol single point, with a search for lower electronic states, in the DFT code (144 atoms): 22 s on one H100.", "RPBE single point, with a search for lower electronic states, in the DFT code (144 atoms): 27 s on one H100."]}